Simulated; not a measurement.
{"formula": "RbMgSnTe3", "space_group": "P2_1/m", "property": "plasma frequency and Fermi velocity", "method": {"name": "r²SCAN+rVV10", "program": "The DFT code and BoltzTraP2 26.3.1", "known_error": "In our tests on 28 metals, its plasma frequencies missed the measured ones by 13% in the median and were mostly too high, most of all in the magnets Fe and FeSn, at 1.7 and 2.6 times the measured."}, "notes": ["BoltzTraP2 interpolated the bands from 371 irreducible k-points. The sums over the Fermi surface are at 300 K, without spin–orbit coupling. The plasma frequency is Drude's, unscreened. All electrons are taken to have one mean free path λ, which isn't calculated. Correlations that make electrons heavier are left out."], "caution": "Some of these results are doubtful; see the notes after them.", "structure": {"cell": {"a": 9.988, "b": 4.32, "c": 10.675, "beta": 108.08}, "sites": [["Rb", "2e", 0.214, 0.25, 0.2517], ["Mg", "2e", 0.084, 0.25, 0.6158], ["Sn", "2e", 0.6663, 0.25, 0.1144], ["Te", "2e", 0.1169, 0.25, 0.8854], ["Te", "2e", 0.5251, 0.25, 0.8312], ["Te", "2e", 0.7927, 0.25, 0.4688]], "relaxed_in": "r²SCAN+rVV10", "starting_structure": "a calculated one from the Alexandria database"}, "values": {"plasma_frequency_eV": 1.88, "rms_fermi_velocity_1e5_m_per_s": 3.87, "resistivity_times_mean_free_path_1e-16_ohm_m2": 54.6, "lowest_plasma_frequency_eV": 0.41, "highest_plasma_frequency_eV": 3.1, "resistivity_times_mean_free_path_along_best_axis_1e-16_ohm_m2": 20.0, "resistivity_times_mean_free_path_along_worst_axis_1e-16_ohm_m2": null}, "ground_state": {"method": "r²SCAN+rVV10", "program": "dft", "energy_above_hull_meV_per_atom": 81, "magnetic_order": "none"}, "notes_on_the_results": {"notes": ["The plasma frequency is 3.10 eV along b, 0.91 at 2° from a and 0.41 at 2° from the normal to the ab plane, with a root mean square of 1.88. On their own k-mesh, these sums have 0.33 states per eV and atom at the Fermi level.", "The resistivity times λ is 20.0 × 10⁻¹⁶ Ω m² along b, 242 along a and 1200 normal to the ab plane, with a harmonic mean of 54.6. A product of over 999 isn't given as a value, since it is only rough, and the k-mesh's noise can make it far too low.", "Its free electrons move almost only along one direction. Such a metal often opens a gap by a Peierls distortion, which needs a larger cell or less symmetry than the relaxation allows."]}, "run_times": {"this_property": ["r²SCAN+rVV10 single point with band energies, 5 runs (12 atoms, 100 k-points): from 14 s (bands at 52 k-points) to 45 s (bands at 320 k-points) on 16 vCPUs (Intel Xeon), summing to 2.8 min.", "BoltzTraP2, band interpolation and Boltzmann transport, 3 runs (12 atoms, 2 bands): from 2 s (52 irreducible k-points) to 3 s (371 irreducible k-points) on 4 vCPUs (AMD EPYC), summing to 7 s.", "Together these used 45 vCPU-minutes."]}}